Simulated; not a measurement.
{"material": "Cmcm NiB(010) on P-3m1 PtTe₂(0001)", "family": "joints between two conductors", "design": {"substrate": "PtTe2", "film": "NiB", "fit": 1}, "method": "One abrupt interface between two stoichiometric slabs in vacuum, at 0 K, with the film strained to the substrate. Indices are on the axes of each space group's standard setting. Each crystal was relaxed beforehand in r²SCAN+rVV10 in VASP. The learned potential PET-MAD ranked its faces and endings, and with D3 chose the arrangement, and but for magnetic metals and some other magnets set the film's thinning and inner displacements and each slab's far face, which DFT holds as they are. r²SCAN+rVV10 in our DFT code (PAW, 480 eV, dipole correction) relaxed up to 6 Å on each side of the interface, and the same atoms of each slab alone, for up to three pairs of endings. The values are those of the pair with the highest work of separation less the cost of its two cuts, which is the potential's less what the bare slabs gain in DFT.", "check_against_measurements": {"summary": "The works were compared with published values for 30 pairs. The 6 pairs of solid elements, whose values rest on estimated surface energies, were 0.27 J/m² off (root mean square), but the 24 of a metal on a carbide, nitride or boride, mostly measured as liquid drops and then raised by 28% (the median by which the solid metals' calculated surface energies exceed their liquids' measured surface tensions), were 1.3 J/m² too high on average, and their differences hardly beat predicting none (1.15 against 1.26 J/m²). The work functions of 41 faces, nearly all of elements, were 0.31 eV off, and 0.11 eV too low on average. Works between other compounds, and the distance, are unchecked. About a fifth of the library was added after this comparison: most of its magnets, ordered alloys and semimetals, every crystal of over 24 atoms, and those with Pr, Nd or a noble gas.", "properties": {"work of separation": {"bar": "missed, with an error in a change of 1.18 J/m², against a bar of 0.45 and 1.44 for predicting no change", "least_change_taken_as_resolved": "1.45 J/m²"}, "contact potential": {"bar": "missed, with an error in a change of 0.41 eV, against a bar of 0.30 and 0.82 for predicting no change", "least_change_taken_as_resolved": "0.45 eV"}}}, "warnings": ["Nothing tests how far the two crystals would react in time, or whether this interface could be grown. Other faces, endings or oxygen contents can give very different values."], "substrate": {"formula": "PtTe2", "space_group": "P-3m1", "lattice_lengths_A": [4.042, 4.042, 5.304], "face": "(0001)", "cells_in_the_ending": 1, "outer_planes_before_relaxing": "Te, Pt at 1.4 Å, Te at 2.7 Å", "on_the_relaxed_bare_face": "each element's outermost atom lies at a depth of 0.0 Å for Te and 1.4 Å for Pt", "bare_work_function_eV": 4.49}, "film": {"formula": "NiB", "space_group": "Cmcm", "lattice_lengths_A": [2.908, 7.304, 2.959], "face": "(010)", "cells_in_the_ending": 1, "outer_planes_before_relaxing": "Ni, B at 0.6 Å, B at 1.6 Å, Ni at 2.1 Å", "on_the_relaxed_bare_face": "each element's outermost atom lies at a depth of 0.0 Å for Ni and 0.4 Å for B", "note": "The lattice lengths are the unstrained crystal's, and the bare levels the strained film's.", "bare_work_function_eV": 5.18}, "fit": "5 cells of NiB(010) on 3 of PtTe₂(0001), with [10-1] along [11-20], in 42.5 Å² and 87 atoms; the film is strained by +1.5% and −2.7% in the plane and +0.6% along its normal", "values": {"work_of_separation_J_per_m2": 1.08, "shortest_distance_across_A": 2.5, "contact_potential_eV": 0.68}, "standard_errors": {}, "definitions": {"work_of_separation_J_per_m2": "The energy to part the interface into two relaxed slabs, with the film still strained.", "shortest_distance_across_A": "The shortest distance between an atom of the substrate and one of the film.", "contact_potential_eV": "The film's work function less the substrate's, on the bare faces that join."}, "search": ["the learned potential PET-MAD, with D3's dispersion, relaxed 32 placings, and has a work of separation of 1.24 J/m² for this one", "PtTe₂ ends, before relaxing and in one cell of its face, in Te, Pt at 1.4 Å, Te at 2.7 Å", "NiB ends, before relaxing and in one cell of its face, in Ni, B at 0.6 Å, B at 1.6 Å, Ni at 2.1 Å"], "other_endings": [], "bonding": "shortest distance across 2.50 Å (Ni–Te, the film's atom first); contacts within 1.17 times their covalent radii and 0.7 Å of both atoms' shortest: Ni–Te 11.8 per nm² at 2.50–3.01 Å", "structure": {"cell_A": [[4.042, 0.0, 0.0], [-2.021, 10.503, 0.0], [0.0, 0.0, 38.4]], "symbols": "Te Pt Te Te Pt Te Te Pt Te Te Pt Te Te Pt Te Te Pt Te Te Pt Te Te Pt Te Te Pt Te Ni B B Ni Ni B B Ni Ni B B Ni Ni B B Ni Ni B B Ni Ni B B Ni Ni B B Ni Ni B B Ni Ni B B Ni Ni B B Ni Ni B B Ni Ni B B Ni Ni B B Ni Ni B B Ni Ni B B Ni", "substrate_atoms": 27, "positions_from_the_learned_potential_A": [[2.02, 1.16, 6.65], [2.02, 10.5, 8.03], [-0.0, 2.33, 9.39], [2.02, 1.17, 12.04], [0.0, 0.0, 13.4], [-0.0, 2.33, 14.77], [2.03, 1.19, 17.51], [-2.02, 10.49, 18.8], [0.01, 2.44, 20.36], [-0.0, 4.66, 6.65], [2.02, 3.5, 8.03], [2.02, 5.83, 9.39], [-0.0, 4.67, 12.04], [2.02, 3.5, 13.4], [2.02, 5.83, 14.77], [0.0, 4.62, 17.32], [2.03, 3.53, 18.75], [2.03, 5.92, 19.97], [2.02, 8.16, 6.65], [-0.0, 7.0, 8.03], [-0.0, 9.33, 9.39], [2.02, 8.17, 12.04], [-0.0, 7.0, 13.4], [-0.0, 9.34, 14.77], [2.03, 8.19, 17.25], [0.01, 7.01, 18.58], [-0.0, 9.24, 20.04], [-1.02, 9.58, 31.75], [-1.02, 7.48, 31.34], [2.01, 8.53, 30.3], [2.01, 6.43, 29.69], [2.01, 8.53, 28.19], [2.01, 6.43, 27.63], [1.0, 7.48, 26.61], [-1.02, 7.48, 26.05], [-1.01, 9.56, 24.57], [-1.02, 7.48, 23.9], [2.0, 8.52, 22.94], [2.03, 6.34, 22.43], [1.0, 3.28, 31.75], [1.0, 1.18, 31.34], [-0.01, 2.23, 30.3], [-0.01, 0.13, 29.69], [-0.01, 2.23, 28.19], [-0.01, 0.13, 27.63], [3.02, 1.18, 26.63], [1.0, 1.17, 26.07], [1.0, 3.27, 24.57], [1.0, 1.17, 23.97], [-0.01, 2.22, 22.98], [-0.01, 0.13, 22.49], [3.03, 1.18, 31.75], [1.0, 9.58, 31.34], [2.01, 0.13, 30.3], [-0.01, 8.53, 29.69], [2.01, 0.13, 28.19], [-0.01, 8.53, 27.63], [-1.02, 9.58, 26.62], [1.01, 9.57, 26.06], [3.02, 1.18, 24.58], [1.02, 9.59, 23.97], [2.02, 0.15, 23.0], [-0.03, 8.64, 22.45], [1.0, 7.48, 31.75], [1.0, 5.38, 31.34], [-0.01, 6.43, 30.3], [-0.01, 4.33, 29.69], [-0.01, 6.43, 28.19], [-0.01, 4.33, 27.63], [-1.02, 5.38, 26.62], [1.0, 5.39, 26.06], [1.0, 7.48, 24.52], [0.99, 5.38, 23.96], [0.0, 6.43, 22.93], [-0.0, 4.31, 22.49], [-1.02, 5.38, 31.75], [3.02, 3.28, 31.34], [2.01, 4.33, 30.3], [2.01, 2.23, 29.69], [2.01, 4.33, 28.19], [2.01, 2.23, 27.63], [1.0, 3.28, 26.63], [3.02, 3.28, 26.07], [-1.02, 5.39, 24.56], [3.02, 3.27, 23.97], [2.01, 4.31, 23.0], [2.01, 2.21, 22.48]], "relaxed_positions_A": [[2.02, 1.16, 6.65], [2.02, 10.5, 8.03], [-0.0, 2.33, 9.39], [2.02, 1.17, 12.04], [0.0, 0.0, 13.4], [0.0, 2.33, 14.77], [2.02, 1.19, 17.5], [-2.02, 10.48, 18.8], [0.02, 2.49, 20.3], [-0.0, 4.66, 6.65], [2.02, 3.5, 8.03], [2.02, 5.83, 9.39], [0.0, 4.67, 12.04], [2.02, 3.5, 13.4], [2.02, 5.83, 14.77], [0.01, 4.63, 17.25], [2.03, 3.56, 18.68], [2.04, 5.91, 19.93], [2.02, 8.16, 6.65], [-0.0, 7.0, 8.03], [-0.0, 9.33, 9.39], [2.02, 8.17, 12.04], [0.0, 7.0, 13.4], [0.0, 9.34, 14.77], [2.04, 8.2, 17.21], [0.01, 7.01, 18.53], [-0.0, 9.22, 20.02], [-1.02, 9.57, 31.78], [-1.02, 7.47, 31.36], [2.01, 8.52, 30.32], [2.01, 6.41, 29.71], [2.01, 8.51, 28.22], [2.01, 6.41, 27.66], [1.0, 7.46, 26.64], [-1.02, 7.46, 26.06], [-1.0, 9.55, 24.58], [-1.02, 7.45, 23.92], [2.01, 8.5, 22.96], [2.01, 6.34, 22.4], [1.0, 3.27, 31.78], [1.0, 1.16, 31.36], [-0.01, 2.22, 30.32], [-0.01, 0.11, 29.71], [-0.01, 2.21, 28.22], [-0.01, 0.11, 27.66], [3.02, 1.16, 26.66], [1.0, 1.16, 26.08], [0.99, 3.26, 24.59], [1.0, 1.16, 24.0], [-0.02, 2.2, 23.01], [0.0, 0.15, 22.51], [3.02, 1.17, 31.78], [1.0, 9.57, 31.36], [2.01, 0.12, 30.32], [-0.01, 8.51, 29.71], [2.01, 0.11, 28.22], [-0.01, 8.52, 27.66], [-1.02, 9.56, 26.65], [1.01, 9.56, 26.07], [3.02, 1.17, 24.61], [1.02, 9.57, 23.97], [2.02, 0.13, 23.0], [-0.01, 8.58, 22.44], [1.0, 7.47, 31.78], [1.0, 5.37, 31.36], [-0.01, 6.42, 30.32], [-0.01, 4.31, 29.71], [-0.01, 6.41, 28.22], [-0.01, 4.31, 27.66], [-1.02, 5.37, 26.64], [1.0, 5.37, 26.07], [1.0, 7.46, 24.54], [0.99, 5.36, 23.96], [-0.01, 6.41, 22.93], [-0.01, 4.26, 22.46], [-1.02, 5.37, 31.78], [3.02, 3.27, 31.36], [2.01, 4.32, 30.32], [2.01, 2.21, 29.71], [2.01, 4.31, 28.22], [2.01, 2.21, 27.66], [1.0, 3.26, 26.65], [3.02, 3.27, 26.08], [-1.03, 5.37, 24.56], [3.01, 3.26, 23.99], [2.01, 4.3, 22.98], [2.0, 2.2, 22.47]], "largest_force_eV_per_A": 0.019}, "run_times": ["structure search with the learned potential PET-MAD and D3 (87 atoms): 172 s on 16 vCPUs (AMD EPYC).", "r²SCAN+rVV10 relaxation of a slab in our DFT code, 3 runs (27 to 87 atoms): 43 to 151 s each on 16 vCPUs (AMD EPYC, Intel Xeon).", "r²SCAN+rVV10 single point of a slab in our DFT code, 3 runs (27 to 87 atoms): 35 to 287 s each on 16 vCPUs (Intel Xeon)."]}